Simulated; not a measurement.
{"formula": "K3Cu3Th2S7", "space_group": "Cmcm", "property": "the gap in a hybrid that is tuned to an exact condition in this crystal", "method": {"name": "an optimally tuned hybrid, starting from the crystal as relaxed in r²SCAN", "program": "Our DFT code; Quantum ESPRESSO 7.5 and the patched development version 8.0dev_s227 for the tuning; Wannier90 4.0.3", "run_in": "an optimally tuned hybrid with spin–orbit coupling", "in_general": "It is a PBE-based variant of Wing et al.'s hybrid (arXiv:2012.03278). Exact exchange has a share 1/ε∞ at long range. At short range it is tuned until removing an electron from a valence Wannier function costs its level's depth. Elements beyond Ni bring spin–orbit coupling. On 16 simple solids' measured cells, ours missed measured gaps by 0.13 eV on average, 0.4 at worst, allowing for omitted zero-point motion. Quantum ESPRESSO gives the energies, Wannier90 the function, pydefect the images' term and our DFT code the bands. Our own scripts find the share and the function's level and spread, and take spin–orbit coupling and off-mesh edges from a simpler hybrid.", "caveats": ["With r²SCAN's permittivity in place of a hybrid's, this version's gaps lay 0.1 eV under the published method's on average in 16 solids, and 0.3 eV under at most.", "Its structure was published in Pbcn, which lies within 0.1 Å of Cmcm, the group used here."]}, "caution": "Some of these results are doubtful; see the notes after them.", "values": {"band_gap_by_the_optimally_tuned_hybrid_in_eV": 2.79, "excess_of_the_least_direct_gap_over_the_band_gap_by_the_optimally_tuned_hybrid_in_eV": 0, "tuned_share_of_exact_exchange_at_short_range_in_%": 25.5, "spread_of_the_Wannier_function_that_it's_tuned_on_in_Å²": 0.61}, "structure": {"cell": {"a": 4.057, "b": 14.172, "c": 24.698}, "sites": [["K", "4c", 0, 0.0693, 0.25], ["K", "8f", 0, 0.454, 0.5618], ["Cu", "4c", 0, 0.3417, 0.25], ["Cu", "8f", 0, 0.2627, 0.0372], ["Th", "8f", 0, 0.1904, 0.6418], ["S", "4c", 0, 0.7496, 0.25], ["S", "8f", 0, 0.1427, 0.532], ["S", "8f", 0, 0.1819, 0.1196], ["S", "8f", 0, 0.4346, 0.1728]], "relaxed_in": "r²SCAN", "starting_structure": "a calculated one from the Materials Project"}, "notes_on_the_results": {"notes": ["The crystal as relaxed in r²SCAN was calculated, with no atom moved, in a hybrid based on PBE whose share of exact exchange changes smoothly with the distance between electrons, from one value to another, and is half-way at 1.3 Å. That distance, set by a range parameter of 0.2 per bohr, is held fixed. Quantum ESPRESSO and Wannier90 tuned the share, and our DFT code gave the bands. For Th the tuning used an in-house norm-conserving pseudopotential, which we checked against VASP.", "At long range the share is 18.9%, the inverse of the electronic permittivity, which by perturbation theory in r²SCAN is 5.29, the mean of the principal values 4.02, 5.85 and 6.01.", "The share at short range was tuned on a Wannier function of the topmost isolated valence bands (36 per formula unit). Of the functions nearest to Cu, which make up 45% of the levels near the valence top, it had the highest mean level in a first trial. Its centre is at Cu, and its spread is 0.61 Å². The functions nearest to S make up 55%, and tuning on one of them could move the gap by a few tenths of an eV or more.", "In exact theory, taking an electron out of the highest filled level costs just that level's depth. A solid's bands are too spread out to show whether a hybrid obeys this, so it is asked of the function. In a cell of 150 atoms, with 0.22 eV added for the hole's periodic images, taking the electron out cost 0.09 eV more than the depth at a share of 24%, and 0.15 eV less than the depth at a share of 28%. A straight line through those gives the tuned share, 25.5%. An error of a tenth in the images' term would move that by 0.4 points.", "Band gap in the tuned hybrid, with spin–orbit coupling: 2.79 eV, direct, at the zone-boundary point k = (0, 1, 0). Without the coupling the band gap is the same. The change that the coupling makes was found on a coarser k-mesh. Here k is in the reciprocal axes of the conventional cell.", "This crystal may have f levels at a band edge. None of the solids behind this hybrid's stated error does, so its error here may be larger."]}, "run_times": {"this_calculation": ["Our DFT code, r²SCAN DFPT permittivity and Born charges with their ground state (30 atoms, 40 k-points, further k-points of its own for the field's response): 2.6 min on 16 vCPUs (AMD EPYC).", "pydefect, image-charge correction: 2 s on 4 vCPUs (AMD EPYC).", "Our DFT code, PBE-based global hybrid single point with band energies, 2 runs (30 atoms): 3.2 min (15 k-points, bands at 3 k-points) and 5.6 min (20 k-points, bands at 2 k-points) on 32 vCPUs.", "Our DFT code, range-separated hybrid single point, 2 runs (30 atoms): 2.3 min (15 k-points) and 3.3 min (20 k-points) on 32 vCPUs (Intel Xeon).", "Our DFT code, r²SCAN+SOC single point with band energies (30 atoms, 15 k-points, with a search for the band edges over many further k-points): 86 s on 16 vCPUs (AMD EPYC).", "Our DFT code, PBE-based global hybrid+SOC single point with band energies (30 atoms, 15 k-points, bands at 1 k-point): 6.0 h on 8 vCPUs (Intel Xeon)."]}}